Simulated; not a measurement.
{"formula": "OsSe2", "space_group": "C2/m", "property": "Bader charges", "method": {"name": "r²SCAN+rVV10, with Bader's analysis of the density", "program": "our DFT code", "known_error": "In our tests on over 100 crystals, our DFT code's and VASP's mean charges of an element differed by 0.01 e in the median, and by about 0.3 e at most, in perchlorates, where our DFT code's match a calculation with all the electrons."}, "notes": ["Sites are numbered by element in the order of the structure's list, and are given only where an element's atoms differ by 0.05 e or more.", "A Bader charge is not an oxidation state: in a salt it's usually smaller, and in an alloy it also counts how the atoms share the space.", "Our own script averages the atoms' charges, and gives any maximum of the density on a bond between two like atoms of a non-metal or metalloid to those atoms.", "The values leave out spin–orbit coupling.", "The remaining notes are on the crystal's structure and ground state.", "With spin–orbit coupling a gap in r²SCAN+rVV10 is usually too narrow, so it needn't be nearer the real one than the gap without."], "caution": "The crystal's structure or ground state is in some doubt; see the notes after the results.", "structure": {"cell": {"a": 12.427, "b": 3.634, "c": 5.712, "beta": 102.47}, "sites": [["Os", "4i", 0.2479, 0, 0.3019], ["Se", "4i", 0.1489, 0, 0.8581], ["Se", "4i", 0.3867, 0, 0.662]], "relaxed_in": "r²SCAN+rVV10", "starting_structure": "a calculated one from the Alexandria database"}, "values": {"mean_charges_e": {"Os": 0.49, "Se": -0.24}, "charges_of_unlike_sites_e": {"Se1": -0.28, "Se2": -0.21}, "mean_basin_volumes_Å3": {"Os": 15.5, "Se": 23.8}}, "ground_state": {"method": "r²SCAN+rVV10", "program": "our DFT code", "energy_above_hull_meV_per_atom": 66, "magnetic_order": "none"}, "notes_on_the_results": {"notes": ["The remaining notes are on the crystal's structure and ground state.", "The crystal lies 66 meV per atom above another structure of this formula, a measured one (COD 9012407) in space group Pa-3.", "At its size, the gap in r²SCAN+rVV10 is typically 20 to 40% too narrow, by our tests, and can be under half the real one."]}, "run_times": {"this_property": ["Our DFT code, r²SCAN+rVV10 single point with Bader charges (6 atoms, 360 k-points): 30 s on 4 vCPUs (Intel Xeon)."]}}